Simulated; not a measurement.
{"material": "amorphous Sn₅₆Zn₂₃In₂₁ oxide", "nominal_atomic_percent": {"In": 7.88, "O": 62.48, "Sn": 21.01, "Zn": 8.63}, "how_its_cells_were_made": "The learned potential PET-MAD-S 1.6 cooled 6 melts of about 100 atoms (starting temperature 3400 to 3900 K) at 74 to 690 K/ps, with its pressure corrected to DFT's, to 45% of their starting temperature, and then to 300 K in a few ps. VASP, in r²SCAN+rVV10 without spin, then relaxed each glass's atoms and volume at 0 K. Springs kept the hot anions from pairing. So fast a quench leaves more disorder than a real glass has, and the composition may really crystallise or unmix.", "cells": 6, "density": {"method": "The volume that VASP's r²SCAN+rVV10 gave after the learned potential's quench.", "known_error": "It was 4% from the measured density (root mean square) in 45 oxide glasses and dense films.", "g_per_cm3": 6.42}, "thermal_conductivity": {"method": "Calculated by the harmonic theory of Allen and Feldman, in r²SCAN+rVV10 without spin, by our plane-wave PAW DFT code. That relaxed each cell's atoms again at its volume, to 0.003 eV/Å, and found its force constants by perturbation theory, at 500 eV and Γ. They were interpolated to 4×4×4 wavevectors, with the long-ranged forces of the Born charges. A mode's diffusivity sums its couplings to the others by the heat flux, and we gave that sum's delta function a Gaussian's standard deviation of 1 to 1.1 meV, which is four spacings of the lower half of the modes. The modes have Bose–Einstein statistics, and the structure is frozen at every temperature. Anharmonicity, the long free paths of sound waves, any electrons' heat and a film's interfaces are left out.", "known_error": "It usually reads low, and it failed its check on films. For about 55 bulk oxide glasses at room temperature, it gave a median 0.8 of the measured value, and 0.65 to 1.1 for eight in ten. About a quarter of those were measured as diffusivities, which we multiplied by our own heat capacities. For 19 oxide and nitride films the median was 0.8 too, but that range was 0.5 to 1.6, and it predicted the changes between one laboratory's films no better than assuming none. In–Zn and In–Ga–Zn oxides read 0.45 to 0.75, and no oxide of Hf or Zr could be checked. Other temperatures are nearly unchecked, and the cold values can be much lower still, as Si₃N₄'s was at 100 K.", "numerical_tests": "In tests on three to fourteen oxide cells each, other k-points, a higher cutoff or HSE06 moved the value at 300 K by under 2%. Twice the atoms moved Al₂O₃'s by 2%, and SiO₂'s by −1 ± 8%. VASP's force constants, with our own sum, agreed within 3% in two cells.", "cautions": ["Some of these results are doubtful; see the notes after them."], "at_300_k_w_per_m_k": 0.781, "its_standard_error_over_the_cells": 0.009, "by_cell_at_300_k_w_per_m_k": {"1": 0.788, "2": 0.775, "3": 0.803, "4": 0.803, "5": 0.746, "6": 0.769}, "thermal_diffusivity_at_300_k_mm2_per_s": 0.314, "by_temperature_w_per_m_k": {"100 K": 0.43, "150 K": 0.569, "200 K": 0.666, "250 K": 0.733, "300 K": 0.781, "400 K": 0.839, "500 K": 0.87, "600 K": 0.889}, "notes_on_the_results": {"cautions": ["In cell 3, the Bragg reflections are near or over our limit for a glass, so there may be some crystalline order."]}}, "minimum_thermal_conductivity": {"method": "Cahill and Pohl's formula, for comparison, with the speeds of sound from Voigt's averages of VASP's r²SCAN+rVV10 elastic constants. For those a learned potential proposed how the ions follow a strain.", "known_error": "For about 75 oxides and nitrides, the value at 300 K was a median 1.0 times the measured one, and 0.7 to 1.6 for eight in ten. Such cells' Young's moduli average about a fifth under the measured ones, so the speeds are probably a tenth low.", "longitudinal_and_transverse_speeds_km_per_s": [5.05, 2.57], "at_300_k_w_per_m_k": 0.92, "at_high_temperature_w_per_m_k": 1.0}, "thermodynamics": {"method": "Our harmonic sums over the same r²SCAN+rVV10 modes of our DFT code, at constant volume.", "known_error": "They weren't checked against measurements. They leave out anharmonicity, expansion, the glass transition and the configurational entropy.", "heat_capacity_j_per_g_k": {"100 K": 0.17, "150 K": 0.248, "200 K": 0.309, "250 K": 0.355, "300 K": 0.387, "400 K": 0.429, "500 K": 0.452, "600 K": 0.466}, "vibrational_entropy_at_300_k_j_per_k_and_mole_of_atoms": 21.1, "zero_point_energy_mev_per_atom": 64.9}, "vibrations": {"method": "Our sums over the same harmonic r²SCAN+rVV10 modes and Allen–Feldman diffusivities of our DFT code, with the cells pooled. A participation ratio is 1 where all atoms share a mode's energy equally.", "known_error": "They weren't checked against measurements. In four cells of various glasses, VASP's wavenumbers agreed within about 5 cm⁻¹ (root mean square). So small a cell describes the lowest band poorly, and overstates a localised mode's participation ratio.", "columns": ["per cent of the modes", "their mean diffusivity in mm²/s", "per cent of the conductivity at 300 K", "their mean participation ratio at Γ", "per cent of the infrared intensity at Γ, by the Born charges of every cell"], "by_wavenumber_per_cm": {"0 to 50": [1.8, 0.824, 6.0, 0.16, 0.3], "50 to 100": [8.6, 0.464, 16.3, 0.28, 1.1], "100 to 150": [11.3, 0.404, 18.3, 0.32, 2.3], "150 to 200": [9.6, 0.384, 14.4, 0.37, 4.1], "200 to 250": [9.3, 0.305, 10.7, 0.38, 6.1], "250 to 300": [7.6, 0.225, 6.1, 0.38, 7.4], "300 to 350": [6.0, 0.198, 4.0, 0.29, 9.2], "350 to 400": [5.7, 0.207, 3.7, 0.24, 10.7], "400 to 450": [6.0, 0.24, 4.3, 0.25, 13.9], "450 to 500": [6.2, 0.256, 4.3, 0.26, 12.2], "500 to 550": [6.6, 0.25, 4.1, 0.26, 10.8], "550 to 600": [5.6, 0.246, 3.1, 0.24, 7.9], "600 to 650": [5.2, 0.214, 2.3, 0.21, 5.9], "650 to 700": [5.1, 0.168, 1.6, 0.16, 4.9], "700 to 750": [3.4, 0.083, 0.5, 0.08, 1.9], "750 to 800": [1.7, 0.034, 0.1, 0.04, 1.2], "800 to 850": [0.2, 0.032, 0.0, 0.02, 0.2], "850 to 900": [0.1, 0.019, 0.0, 0.01, 0.1]}}, "dielectric_response": {"method": "Perturbation theory in r²SCAN+rVV10 by our DFT code, on a shifted 2×2×2 mesh, with the ions' part from the harmonic modes at Γ. One soft mode can dominate that part in a cell, so these are medians over every cell.", "known_error": "These weren't themselves checked against measurements. In 356 oxide cells both constants were a median 2% above those of a method in VASP, whose static constant erred by about 25% against measured oxides. That one was 1.6 to 1.8 times too high for five of nine films with much La or Zr, and only 0.4 to 0.6 of the four highest measured constants, those of Nb₂O₅, SrTa₂O₆, LaLuO₃ and a bismuth borate.", "electronic_dielectric_constant": 4.33, "static_dielectric_constant": 14.8, "mean_born_charges_e": {"In": 3.32, "O": -2.07, "Sn": 4.01, "Zn": 2.2}}, "notes_on_the_results": {"remarks": ["1 of the 6 melts showed Bragg peaks at first, and ended amorphous only when cooled again, faster."]}, "run_times": ["r²SCAN+rVV10 relaxation, perturbation theory with a field and Allen–Feldman sums in our DFT code, 6 runs (99 to 101 atoms): 646 to 774 s each on 16 vCPUs (AMD EPYC)."]}